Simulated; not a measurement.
{"film": "amorphous In–W–Zn oxide (In:W:Zn = 3:1:2)", "defect": "one H in an oxygen vacancy", "series": "Single H atoms in oxygen vacancies in amorphous In–W–Zn oxide (In:W:Zn = 3:1:2), from site to site", "method": "Plane-wave PAW DFT in our DFT code, at the one k-point (¼, ¼, ¼) and at the film's own fixed lattice. r²SCAN found the structures, with the middle of a smooth cutoff at 330 eV in the searches and then at 540 eV. HSE06, DD-PBE0 and HISS are single points at those structures, at 510 eV. DD-PBE0 has 1/ε∞ = 0.254 of exact exchange, by the film's calculated ε∞, and HISS is a double range-separated hybrid. An even number of electrons was relaxed without spin, and then tested for a lower magnetic state in r²SCAN, but in the hybrids' single points only at saddles with a narrow gap, and where W has about a fifth or more of r²SCAN's highest filled level. \"HSE06, relaxed\" is no single point, but has each structure converged again in HSE06. At each charge DFT relaxed starting structures about the site, and for a full shell that stayed there a learned potential proposed more. The lowest form at the site was taken, which needn't be the lowest in the cell. Where hops were searched, it then settled, step by step, into any lower minimum that it reaches with its electrons kept, either over less than 0.2 eV or, if that minimum is no hop away, by a way no higher than its lowest hop. Values are for the settled form unless they say otherwise. No search was made for single electrons on one or two W ions, which r²SCAN may not hold. Only forms with the H on metal were searched, and a hydroxyl beside trapped electrons may lie lower, as one did by 1.1 eV in r²SCAN in a cell of amorphous SnO₂. Further electrons count as the defect's if a metal within 4.2 Å of the H has a good share of them, so their trap may be a new bond beside it. Some starts at −1 moved metals, an O or the H by 1 to 3 Å to make room for one, and how fast such a form arises is unknown. The learned potential followed up only the first round of those starts, and only where that gave a new or lower form. A formation energy has the Fermi level at the conduction edge, counts O from ½O₂ and H from ½H₂ at rest, and has Kumagai and Oba's correction for a charge's images. A level (q/q′) is the Fermi level at which those charges tie. Levels are counted from the same method's conduction edge in the perfect cell, with its atoms at rest, so a negative one is in the gap and a positive one in the band. That edge is at Γ, from a 2×2×2 mesh. Electrons that spread over more than a quarter of the atoms are the band's, and give no value. Atoms' shares and charges, lengths and harmonic wavenumbers are r²SCAN's. A free energy adds the ideal gas and three modes for each atom that comes or goes, and no other change in the film's vibrations or edges. To see whether the glass itself had relaxed, each full shell's form was undone, with any missing O put back in the best of up to 25 holes. A form one hop away wasn't, and may include such a gain. It's the end of one of the lowest few hops, and others may end lower. A metal counts as bonded to O and to H within 2.65 and 2.45 Å for In, 2.55 and 2.25 Å for W and 2.5 and 2.25 Å for Zn. A bond to O is broken or made if it passes that by 0.15 Å on both sides. Coordinates are in Å from the O, the vacant site, the H or the middle of two H.", "film's_making": "The film is modelled by 6 cubic and periodic cells of 155 atoms, with no surface and no hydrogen of their own. They're fully oxidised (In at +3, W at +6, Zn at +2), so no cation dopes them, and they have no carriers. A learned potential cooled each from a melt, at 30 K/ps from 1,900 to 700 K, at no pressure. Its cations began mixed at random, and cells so small can't show whether they would separate. r²SCAN relaxed the cells to zero pressure, though a cube keeps a shear stress, mostly of 1 to 2 GPa, and aged them: it put a vacancy (neutral, and +2) or a proton at each O, or a hydride beside each metal atom, relaxed, undid that and relaxed again, and kept forms that were over 0.04 eV lower with no O–O or metal–metal bond. A wider search can still find lower ones. A sputtered or ALD film isn't made so, and its structure may differ.", "known_errors": "A random sample of defects was repeated, across some tens of amorphous oxides of In or Sn with various other cations. At the same structures, 34 r²SCAN levels differed in VASP by 0.03 eV, and 70 formation energies by 0.05 (root mean squares; 2 and 4% of the gap). From each method's conduction edge, 136 levels lay on average 0.53 eV higher in r²SCAN than in the RPA with G₀W₀'s edge, and 0.38 higher in HSE06 (20 and 14% of G₀W₀'s gap). DD-PBE0's and HISS's differed from the RPA's by 2 and 4% of it (root mean squares), though their gaps are 19 and 23% wider. None of those was a one-electron level, or that of a hydroxyl's own search. The following tests are of the same methods in amorphous In–Ga–Zn oxides, and not in this film. At 34 sites r²SCAN's search was repeated with twice the effort and another seed. Of their 60 forms, 49 kept their energy within 0.05 eV. Seven came out lower, by up to 0.4 eV (about 30% of r²SCAN's gap), and four higher, by up to 0.75. Forms in five compositions were relaxed again in cells eight times as large, in r²SCAN at the lower cutoff and with no new search. Some bare vacancies then gave their electrons to the band, and fell by 0.4 to 1.5 eV (30% of r²SCAN's gap or more), so the small cell can hold forms that a film wouldn't. They were all three neutral ones whose filled level lay within 0.3 eV of the conduction edge, three of 13 from there to 0.7, and seven of nine at +1 within 0.6, but none of 13 deeper forms. With electrons kept at the defect, 39 levels moved by 0.05 eV (root mean square; 4% of that gap), and 81 formation energies by 0.06, but 20 others, in which more than five atoms move over 0.5 Å, by 0.18 (15%). Those tests were made before starts that rearrange the film were added at −1. With about twice the starts, that form's energy then stayed within 0.05 eV at 11 of 16 sites, fell at two, by up to 0.7 eV (about half of r²SCAN's gap), and rose at three, by up to 0.5. In cells eight times as large, 20 forms with two electrons trapped beside one H were relaxed again too. Five of the nine whose filled level lay over r²SCAN's conduction edge or within 0.3 eV of it gave them to the band, but none of 11 deeper ones. With their electrons kept, their levels moved by 0.05 eV (root mean square; 3% of r²SCAN's gap).", "lab_check": "Nothing that this method gives for defects in this film has been checked against measurements. Against six measured amorphous oxides with Sn or Mg, HSE06's gaps were on average 31% too narrow, and HISS's and DD-PBE0's 12 and 15% off (root mean squares). What follows is of the same method in oxides of In, Ga and Zn alone. We found no measured thermodynamic level or formation energy of this defect in an amorphous film, so those and their trends with composition are unchecked. In crystalline ZnO, r²SCAN makes H on an O site a shallow donor, as is observed. Five of hydrogen's harmonic wavenumbers in crystalline ZnO and In₂O₃ were 5.3% from measured ones in r²SCAN (root mean square, with the stretches' anharmonicity taken out), which just misses our bar of 5%. This defect's two were 8% low and 5% high. HSE06's gap of amorphous InGaZnO₄ is 21% under measured ones, and DD-PBE0's and HISS's are 8 to 9% over.", "cell": {"atoms": "In30 W10 Zn20 O95", "side_Å": 12.64, "film's_density_g/cm³": 6.67}, "site": "cell 2, site 154 (In3), an O that was chosen at random, apart from its cell's others", "that_O_in_the_perfect_film": {"its_metals_(and_how_many_O_each_has)": "In at 2.04 Å (5 O), In at 2.05 Å (5 O), In at 2.18 Å (6 O)", "Bader_charge_e": -1.27, "electron's_potential_energy_over_the_mean_at_O_eV": 0.77, "atoms_within_3.5_Å_xyz": "O 0.00 0.00 0.00; In -0.01 -1.03 -1.76; In -0.81 0.24 1.87; In 1.15 1.76 -0.58; O 0.48 1.05 -2.44; O 0.79 1.97 1.69; O 2.69 0.32 -0.99; O -2.62 0.96 1.09; O -0.01 -1.50 2.74; O -0.66 3.00 -0.60; O 2.41 -1.91 0.60; Zn -1.33 1.88 -2.16; O -1.87 -0.28 -2.59; O 2.97 0.60 1.69"}, "cell's_gap_eV": {"r²SCAN": 1.74, "HSE06": 2.82, "DD-PBE0": 3.57, "HISS": 3.67, "HSE06, relaxed": 2.95}, "calculated_static_permittivity_in_the_correction": 18.7, "charges": [{"charge": "+1", "starting_structures": "28", "hydrogen_is": "H on metal", "hydrogen": [{"nearest_O_Å": 2.709, "its_metals": "In at 1.79 Å (4 O), In at 2.16 Å (4 O)", "Bader_charge_e": -0.42}], "from_the_chosen_site_Å": 0.84, "film's_change": {"furthest_move": "O by 1.10 Å", "move_over_0.5_Å": "6 O and 1 Zn", "bonds_broken": "2 In–O and 1 Zn–O", "bonds_made": "4 In–O, 1 W–O and 1 Zn–O"}, "atoms_within_3.5_Å_xyz": "H 0.00 0.00 0.00; In 0.20 -0.25 -1.76; In -0.72 0.95 1.79; O -2.04 1.72 0.45; O 2.51 -1.00 0.52; O 0.16 -0.69 2.69; O 0.90 2.38 1.43; O -0.41 -2.38 -1.67; O 0.48 1.91 -2.21; O -1.71 0.36 -2.62; O 2.76 1.22 -1.07; In 1.43 2.98 -0.71; O -3.10 -1.18 -0.74; Zn -0.46 -3.37 0.11; In 1.74 -1.92 2.25", "H's_wavenumbers_cm⁻¹": [1550, 674, 566], "formation_energy_eV": {"r²SCAN": 2.79, "HSE06": 2.91, "DD-PBE0": 3.26, "HISS": 3.58, "HSE06, relaxed": 3.0}, "of_which_the_images'_correction_in_r²SCAN_eV": 0.06, "to_add_for_a_free_energy_eV": {"note": "Those two gases can't be in equilibrium together. In H₂, water sets a far lower potential for O, which wasn't calculated."}}, {"charge": "0", "starting_structures": "7, of which 4 trapped their charge elsewhere in the film and 1 gave electrons to the conduction band", "hydrogen_is": "H on metal", "hydrogen": [{"nearest_O_Å": 2.852, "its_metals": "In at 1.82 Å (4 O), In at 2.04 Å (4 O)", "Bader_charge_e": -0.44}], "trapped_electrons": {"of_the_highest_filled_level": "In with 3 O has 28% (and gains 0.42 e), Zn with 3 O has 16% (and gains 0.19 e)", "closest_of_those_metals": "In–Zn at 2.85 Å, against 3.39 in the perfect film"}, "from_the_chosen_site_Å": 0.66, "film's_change": {"furthest_move": "O by 1.02 Å", "move_over_0.5_Å": "6 O, 4 In and 1 Zn", "bonds_broken": "4 In–O and 1 Zn–O", "bonds_made": "4 In–O, 1 W–O and 1 Zn–O"}, "trapped_electrons'_Kohn–Sham_level_eV": {"r²SCAN": -0.82, "HSE06": -1.42, "DD-PBE0": -2.14, "HISS": -1.97, "HSE06, relaxed": -1.48}, "formation_energy_eV": {"r²SCAN": 4.07, "HSE06": 4.04, "DD-PBE0": 4.06, "HISS": 4.47, "HSE06, relaxed": 4.1}}, {"charge": "−1", "starting_structures": "72, of which 39 gave electrons to the conduction band, 7 trapped their charge elsewhere in the film and 7 went to another place or bonding", "hydrogen_is": "H on metal", "hydrogen": [{"nearest_O_Å": 2.836, "its_metals": "In at 1.82 Å (4 O), In at 2.06 Å (4 O)", "Bader_charge_e": -0.44}], "trapped_electrons": {"of_the_highest_filled_level": "In with 3 O has 28% (and gains 0.77 e), Zn with 3 O has 20% (and gains 0.36 e)", "closest_of_those_metals": "In–Zn at 2.56 Å, against 3.39 in the perfect film"}, "from_the_chosen_site_Å": 0.65, "film's_change": {"furthest_move": "O by 1.35 Å", "move_over_0.5_Å": "4 O, 2 In and 1 Zn", "bonds_broken": "5 In–O and 2 Zn–O", "bonds_made": "3 In–O, 1 W–O and 1 Zn–O"}, "atoms_within_3.5_Å_xyz": "H 0.00 0.00 0.00; In 0.30 -0.43 -1.74; In -0.52 0.82 1.81; O -2.25 1.47 0.90; O 0.98 2.26 1.42; O 0.62 1.73 -2.25; O 2.54 -1.35 0.65; O 0.41 -0.67 2.87; O 2.75 0.91 -0.98; O -0.34 -2.52 -1.71; O -1.59 0.28 -2.63; O -2.83 -1.25 -0.74; In 0.96 -2.49 1.91; In 1.59 2.79 -0.72", "H's_wavenumbers_cm⁻¹": [1527, 630, 604], "trapped_electrons'_Kohn–Sham_level_eV": {"r²SCAN": -0.87, "HSE06": -1.48, "DD-PBE0": -2.2, "HISS": -1.96, "HSE06, relaxed": -1.54}, "formation_energy_eV": {"r²SCAN": 3.6, "HSE06": 3.28, "DD-PBE0": 2.95, "HISS": 3.33, "HSE06, relaxed": 3.31}, "of_which_the_images'_correction_in_r²SCAN_eV": 0.03, "to_add_for_a_free_energy_eV": {"note": "Those two gases can't be in equilibrium together. In H₂, water sets a far lower potential for O, which wasn't calculated."}}], "level_(+1/−1)_from_the_conduction_edge_eV": {"r²SCAN": 0.41, "HSE06": 0.18, "DD-PBE0": -0.16, "HISS": -0.13, "HSE06, relaxed": 0.15}, "stable_charge_at_the_conduction_edge,_before_any_hop": {"r²SCAN": "+1", "HSE06": "+1", "DD-PBE0": "−1", "HISS": "−1", "HSE06, relaxed": "+1"}, "those_methods_agree_on_it": false, "notes": ["At charge +1, the film doesn't go back once the defect is undone, but in r²SCAN stays 0.09 eV over where it began.", "At charge −1, a start whose charge was trapped further off, and so doesn't count as this defect's, lay 0.3 eV lower in the search.", "HSE06's relaxation of the perfect film moved an atom by 0.5 Å, so its formation energies may include a change of the film's own."], "note_on_the_runs": "A run of rough relaxations has up to four, with the time of all and the steps of the longest.", "run_times": ["rough r²SCAN relaxations of a search, in our DFT code, 50 runs (155 atoms): 56 to 2,196 s each on 4 vCPUs (AMD EPYC, AMD EPYC 9755, Intel Xeon).", "relaxations with a learned potential, and not DFT, 2 runs (155 atoms): 7 to 11 s each on one shared H100.", "r²SCAN relaxation and single point, in our DFT code, 5 runs (155 atoms): 273 to 618 s each on 8 vCPUs (AMD EPYC, AMD EPYC 9755, Intel Xeon).", "single points in HSE06, DD-PBE0, HISS, with the search for lower states, in our DFT code, 4 runs (155 atoms): 44 to 140 s each on one H100.", "HSE06 relaxation and single point, in our DFT code, 4 runs (155 atoms): 24 to 59 s each on one H100.", "r²SCAN force constants by finite differences, in our DFT code, 3 runs (155 atoms): 163 to 287 s each on 8 vCPUs (AMD EPYC, AMD EPYC 9755).", "the molecule O₂ in each method, in our DFT code (2 atoms): 59 s on one H200.", "the molecule H₂ in each method, in our DFT code (2 atoms): 42 s on one H200.", "single points in r²SCAN, HSE06, DD-PBE0, HISS, with the search for lower states, in our DFT code (155 atoms): 145 s on one H100.", "single points in HSE06, with the search for lower states, in our DFT code (155 atoms): 40 s on one H100."]}